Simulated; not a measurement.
{"formula": "LaNiCu", "space_group": "P-6m2", "property": "Bader charges", "method": {"name": "r²SCAN, with Bader's analysis of the density", "program": "our DFT code", "known_error": "In our tests on over 100 crystals, our DFT code's and VASP's mean charges of an element differed by 0.01 e in the median, and by about 0.3 e at most, in perchlorates, where our DFT code's match a calculation with all the electrons."}, "notes": ["A Bader charge is not an oxidation state: in a salt it's usually smaller, and in an alloy it also counts how the atoms share the space.", "Our own script averages the atoms' charges, and gives any maximum of the density on a bond between two like atoms of a non-metal or metalloid to those atoms.", "Electrons between the atoms, as in an electride, count as an atom's unless the density has a maximum there."], "values": {"mean_charges_e": {"La": 1.43, "Ni": -0.78, "Cu": -0.65}, "mean_basin_volumes_Å3": {"La": 22.2, "Ni": 19.0, "Cu": 18.3}}, "structure": {"cell": {"a": 4.175, "c": 3.94}, "sites": [["La", "1a", 0, 0, 0], ["Ni", "1d", "1/3", "2/3", 0.5], ["Cu", "1f", "2/3", "1/3", 0.5]], "relaxed_in": "r²SCAN", "starting_structure": "a calculated one from the Alexandria database"}, "ground_state": {"method": "r²SCAN", "program": "our DFT code", "energy_above_hull_meV_per_atom": 18, "magnetic_order": "none"}, "notes_on_the_results": {"notes": ["The remaining notes are on the crystal's structure and ground state.", "Another structure of this formula, one built by analogy with a form of ThNiCu, in space group Pmma, lies 11 meV per atom below the crystal."]}, "run_times": {"this_property": ["Our DFT code, r²SCAN single point with Bader charges (3 atoms, 4,352 k-points): 30 s on 4 vCPUs (Intel Xeon)."]}}